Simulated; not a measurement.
{"formula": "ScMg2Ni", "space_group": "I4/mmm", "property": "relaxed structure and formation energy", "method": {"name": "r²SCAN", "program": "dft", "known_error": "On alloys and other crystals with few anions or none in our tests, it missed measured formation enthalpies by 0.05 eV per atom and volumes by 1.5% on average. Its competing phases and elements may have used one too. Put on one zero, their energies agreed within 0.13 meV per atom in nine of ten, but about one magnetic run in fifty ended in another state."}, "notes": ["A learned potential took the relaxation's first steps, and DFT finished it. No distortion of lower symmetry was looked for, except any that an order of spins or orbitals brings, so the crystal may be unstable against one.", "The hull is built from a list of measured and predicted phases of these elements, in the same method. Most of those were relaxed by a learned potential and then loosely by DFT, which in a few left the potential's cell as it was.", "In our tests the cohesive energies of 22 transition metals missed by 0.4 eV per atom on average, and a compound carries its elements' errors in proportion.", "The states at the Fermi level are averaged over about 0.1 eV.", "A label such as Mg1 counts that element's sites, in the structure's order.", "The formation energy is relative to hcp Sc (ferromagnetic in r²SCAN, unlike the real metal; the moments lower that metal by about 40 meV per Sc atom), hcp Mg and ferromagnetic fcc Ni.", "Our list of phases has no other structure of this formula, so none was compared."], "structure": {"cell": {"a": 4.456, "c": 15.136}, "sites": [["Sc", "4e", 0, 0, 0.157], ["Mg", "4c", 0, 0.5, 0], ["Mg", "4e", 0, 0, 0.3529], ["Ni", "4d", 0, 0.5, 0.25]], "relaxed_in": "r²SCAN", "before_relaxation": {"source": "a calculated one from the Alexandria database", "space_group": "I4/mmm", "cell": {"a": 4.448, "c": 15.462}, "sites": [["Sc", "4e", 0, 0, 0.1565], ["Mg", "4c", 0, 0.5, 0], ["Mg", "4e", 0, 0, 0.3523], ["Ni", "4d", 0, 0.5, 0.25]]}}, "values": {"formation_energy_eV_per_atom": -0.192, "energy_above_hull_meV_per_atom": 48, "cohesive_energy_eV_per_atom": 3.22, "band_gap_eV": 0.0, "states_at_fermi_level_per_eV_per_atom": 0.61, "unenhanced_sommerfeld_coefficient_mJ_per_K2_per_mol_of_atoms": 1.45, "density_g_per_cm3": 3.36, "volume_Å3_per_atom": 18.79, "magnetic_order": "none", "dimensions_of_bonding": 3, "is_polar": false, "nearest_neighbours_Å": {"Sc–Ni": 2.64, "Mg–Ni": 2.72, "Mg–Mg": 3.15}, "neighbours": {"Sc": "4 Ni at 2.64 Å and 9 Mg (1 at 2.97, 4 at 3.15 and 4 at 3.26 Å)", "Mg1": "8 Mg at 3.15 Å and 4 Sc at 3.26 Å [cuboctahedron]", "Mg2": "4 Ni at 2.72 Å, 5 Sc (1 at 2.97 and 4 at 3.15 Å) and 4 Mg at 3.15 Å", "Ni": "4 Sc at 2.64 Å and 4 Mg at 2.72 Å"}, "shortest_distances_of_other_pairs_Å": {"Ni–Ni": 3.15}, "lowest_mixture_of_other_formulas": [{"formula": "Sc2Mg3Ni2", "space_group": "Cmmm", "share_of_atoms": 0.875, "formation_energy_eV_per_atom": -0.274, "structure_is_by_analogy": true}, {"formula": "Mg", "share_of_atoms": 0.125}], "energy_above_that_mixture_meV_per_atom": 48}, "notes_on_the_results": {"notes": ["The relaxed crystal is itself among the listed phases, one from Alexandria.", "No lower state came from starting with parallel or opposed spins."]}, "run_times": {"relaxation_and_ground_state": ["The learned potential PET-OMat, first guess at the structure, which DFT may not use (8 atoms): 14 s on 4 vCPUs (AMD EPYC).", "r²SCAN single point, 11 runs: from 6 s (8 atoms, 243 k-points, light settings) to 32 s (16 atoms, 128 k-points, spin-polarised, light settings) on 4 vCPUs (AMD EPYC), summing to 2.8 min.", "r²SCAN single point, 2 runs (16 atoms, spin-polarised, light settings): 12 s (128 k-points) and 20 s (144 k-points) on 16 vCPUs (AMD EPYC).", "r²SCAN relaxation (8 atoms, 243 k-points, 5 steps): 12 s on 4 vCPUs (AMD EPYC).", "r²SCAN single point with band energies (8 atoms, 400 k-points, bands at 172 k-points): 9 s on 16 vCPUs (AMD EPYC).", "Together these used 24 vCPU-minutes."]}}